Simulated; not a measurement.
{"pair": "Mg–Sc", "atomic_numbers": [12, 21], "series": ["Short-range repulsion between Mg and another atom", "Short-range repulsion between Sc and another atom"], "about": "The energy of two neutral atoms as they're pushed together, over that of the separate atoms in the same method. It sets how an ion scatters and slows in plasma etching, sputtering and implantation. Each value is that of the lowest electronic state found with the nuclei at rest. A real collision can be too fast to stay in that state, and can eject electrons, and in a solid the neighbours change the last few eV.", "method": "All-electron calculations in PySCF, spin-unrestricted, with scalar relativity (spin-free X2C), Gaussian nuclei, density fitting and no spin–orbit coupling. The basis is Dyall's uncontracted all-electron triple-zeta one, to which we added even-tempered diffuse functions, and d and f functions in its gaps. It has no counterpoise correction. Of the functionals, r²SCAN is the main one, and only ωB97M-V has a term for dispersion.", "search": "At each distance r²SCAN searched the spins and the numbers of filled σ, π, δ and φ orbitals, in the like double-zeta basis, with real orbitals and the symmetry C2v. It moved one electron at a time, tried the neighbouring distances' configurations and orbitals, and tried opposite spins on the two atoms. The other methods ranked up to twelve of its configurations within 2 eV of its lowest, in that basis. Its own lowest few and each of theirs were then run in the triple-zeta basis, where each method gives its lowest. They all start from r²SCAN's orbitals, so they can miss a state that it puts higher or lacks, as where Hartree–Fock would part the two spins further, or slide into another of the same symmetry. No solution's stability was tested, so one may be a saddle point, and too high. For each free atom, up to eight within 2 eV were run in every method. A d-block atom was also run from every high-spin filling of its s and d orbitals, and of their hybrids. Under about 100 eV, Hartree–Fock then made a like search of its own for the pair, and gives the lower of its two results. MP2 and CCSD(T) weren't run on that search's states.", "correlated_methods": "CCSD(T) is unrestricted MP2 in the triple-zeta basis, plus the difference between CCSD(T) and MP2 in the double-zeta one, without its highest empty orbitals. For the pair it's the lowest over the configurations that are lowest in r²SCAN, ωB97M-V or MP2. A run with an amplitude over 0.6 has broken down, and isn't counted, for the pair or for an atom. CCSD(T) also needs the same Hartree–Fock determinant in both bases. So under 100 eV it isn't given where a jump in the difference between their MP2 correlation energies suggests otherwise, as at about 0.2% of points. MP2 and CCSD(T) correlate all 33 electrons.", "formulas": "ZBL, Kr–C and Molière aren't calculations of this pair. They're the general screened Coulomb formulas that simulators of sputtering and implantation use, with the last two on Firsov's screening length, as in SDTrimSP's manual (Mutzke et al., report IPP 2019-02).", "numerical_checks": "A sample of 89 pairs was searched again, about twice as widely. Atoms with open d shells are the hardest to search, and there is one such atom in 39 of those pairs, and two in 14. Of the sample's 1845 distances, the second search was over 0.05 eV lower at 5 (at worst by 0.08 eV, for Mg–La at 2.2 Å, or 4% of its energy of 2.11 eV), and the first at 4 (at worst by 0.12 eV, for Br–Zr at 2 Å, or 7.1% of its energy of -1.67 eV). At 24 test geometries of 12 pairs, a much finer grid, exact integrals on the same density, and dropping fewer nearly dependent functions each moved r²SCAN's repulsion by at most 0.004 eV, and at most 0.7%.", "lab_check": "This sort of pair hasn't been checked against measurements, which we have only for pairs of noble gases. Pairs of noble gases missed our check against 26 curves of 14 pairs, which were fitted to the scattering of fast beams between 1954 and 1974, and mostly come from one review (Leonas, Sov. Phys. Usp. 15, 266 (1973)). At the middles of those curves, from 0.4 to 78 eV, r²SCAN's closest approach is off by a mean 5.4% (the mark was 5%, the signed mean is +3.7% and the worst 13%), CCSD(T)'s by 5.4% and the ZBL formula's by 9.7%. In its changes between pairs, of a mean 0.61 Å, r²SCAN is off by 21% (the mark was a third), with the right sign in 219 of the 222 over 0.1 Å.", "doubts": ["Some of these results are doubtful; see the notes after them."], "free_atoms_in_r²SCAN": {"Mg": {"spin": 0, "highest_filled_level_eV": -4.82}, "Sc": {"spin": 1, "highest_filled_level_eV": -3.69}}, "energies_eV": [{"distance_Å": 0.15, "r²SCAN": 9021.6, "LDA": 9007.5, "PBE0": 9020.8, "ωB97M-V": 9025.4, "Hartree–Fock": 9032.6, "MP2": 9024.5, "CCSD(T)": 9026.0, "ZBL": 8721.8, "Kr–C": 8975.0, "Molière": 8602.9}, {"distance_Å": 0.2, "r²SCAN": 5180.3, "LDA": 5167.9, "PBE0": 5179.2, "ωB97M-V": 5182.8, "Hartree–Fock": 5189.0, "MP2": 5181.1, "CCSD(T)": 5182.6, "ZBL": 5057.1, "Kr–C": 5264.1, "Molière": 5072.8}, {"distance_Å": 0.25, "r²SCAN": 3248.5, "LDA": 3237.5, "PBE0": 3247.4, "ωB97M-V": 3250.5, "Hartree–Fock": 3255.6, "MP2": 3248.7, "CCSD(T)": 3250.0, "ZBL": 3182.0, "Kr–C": 3364.8, "Molière": 3281.4}, {"distance_Å": 0.3, "r²SCAN": 2199.4, "LDA": 2189.4, "PBE0": 2198.3, "ωB97M-V": 2201.1, "Hartree–Fock": 2206.0, "MP2": 2199.7, "CCSD(T)": 2200.8, "ZBL": 2114.8, "Kr–C": 2274.0, "Molière": 2261.5}, {"distance_Å": 0.35, "r²SCAN": 1578.5, "LDA": 1569.8, "PBE0": 1577.8, "ωB97M-V": 1580.2, "Hartree–Fock": 1586.1, "MP2": 1579.5, "CCSD(T)": 1580.7, "ZBL": 1463.2, "Kr–C": 1598.1, "Molière": 1631.2}, {"distance_Å": 0.4, "r²SCAN": 1133.1, "LDA": 1125.6, "PBE0": 1132.6, "ωB97M-V": 1134.5, "Hartree–Fock": 1140.5, "MP2": 1133.3, "CCSD(T)": 1134.7, "ZBL": 1044.7, "Kr–C": 1156.4, "Molière": 1216.7}, {"distance_Å": 0.45, "r²SCAN": 813.8, "LDA": 807.6, "PBE0": 813.4, "ωB97M-V": 815.1, "Hartree–Fock": 819.6, "MP2": 813.7, "CCSD(T)": 815.0, "ZBL": 765.1, "Kr–C": 856.3, "Molière": 930.7}, {"distance_Å": 0.5, "r²SCAN": 596.7, "LDA": 591.5, "PBE0": 596.5, "ωB97M-V": 597.8, "Hartree–Fock": 601.4, "MP2": 596.7, "CCSD(T)": 597.5, "ZBL": 572.2, "Kr–C": 646.2, "Molière": 725.6}, {"distance_Å": 0.6, "r²SCAN": 343.8, "LDA": 339.9, "PBE0": 343.7, "ωB97M-V": 344.8, "Hartree–Fock": 348.2, "MP2": 344.2, "CCSD(T)": 344.6, "ZBL": 336.5, "Kr–C": 385.0, "Molière": 459.5}, {"distance_Å": 0.7, "r²SCAN": 216.5, "LDA": 213.1, "PBE0": 216.5, "ωB97M-V": 217.4, "Hartree–Fock": 220.7, "MP2": 217.1, "CCSD(T)": 217.4, "ZBL": 208.3, "Kr–C": 240.6, "Molière": 302.1}, {"distance_Å": 0.8, "r²SCAN": 146.6, "LDA": 143.6, "PBE0": 146.6, "ωB97M-V": 147.3, "Hartree–Fock": 150.0, "MP2": 147.3, "CCSD(T)": 147.5, "ZBL": 134.0, "Kr–C": 156.0, "Molière": 203.6}, {"distance_Å": 0.9, "r²SCAN": 102.7, "LDA": 100.1, "PBE0": 102.8, "ωB97M-V": 103.4, "Hartree–Fock": 105.8, "MP2": 103.6, "CCSD(T)": 103.7, "ZBL": 88.74, "Kr–C": 104.2, "Molière": 139.7}, {"distance_Å": 1.0, "r²SCAN": 70.99, "LDA": 68.87, "PBE0": 71.25, "ωB97M-V": 72.07, "Hartree–Fock": 74.27, "MP2": 72.32, "CCSD(T)": 72.51, "ZBL": 60.19, "Kr–C": 71.29, "Molière": 97.15}, {"distance_Å": 1.1, "r²SCAN": 47.95, "LDA": 46.42, "PBE0": 48.38, "ωB97M-V": 49.2, "Hartree–Fock": 51.09, "MP2": 49.41, "CCSD(T)": 49.33, "ZBL": 41.62, "Kr–C": 49.68, "Molière": 68.26}, {"distance_Å": 1.2, "r²SCAN": 32.12, "LDA": 30.93, "PBE0": 32.6, "ωB97M-V": 33.35, "Hartree–Fock": 35.02, "MP2": 33.53, "CCSD(T)": 33.53, "ZBL": 29.27, "Kr–C": 35.15, "Molière": 48.38}, {"distance_Å": 1.3, "r²SCAN": 21.8, "LDA": 20.91, "PBE0": 22.34, "ωB97M-V": 23.03, "Hartree–Fock": 24.38, "MP2": 23.2, "CCSD(T)": 23.23, "ZBL": 20.89, "Kr–C": 25.17, "Molière": 34.53}, {"distance_Å": 1.4, "r²SCAN": 15.14, "LDA": 14.46, "PBE0": 15.71, "ωB97M-V": 16.35, "Hartree–Fock": 17.34, "MP2": 16.36, "CCSD(T)": 16.38, "ZBL": 15.11, "Kr–C": 18.21, "Molière": 24.79}, {"distance_Å": 1.5, "r²SCAN": 10.8, "LDA": 10.16, "PBE0": 11.35, "ωB97M-V": 11.84, "Hartree–Fock": 12.7, "MP2": 11.89, "CCSD(T)": 11.9, "ZBL": 11.07, "Kr–C": 13.27, "Molière": 17.89}, {"distance_Å": 1.6, "r²SCAN": 7.892, "LDA": 7.335, "PBE0": 8.352, "ωB97M-V": 8.801, "Hartree–Fock": 9.575, "MP2": 8.888, "CCSD(T)": 8.885, "ZBL": 8.198, "Kr–C": 9.744, "Molière": 12.97}, {"distance_Å": 1.8, "r²SCAN": 4.298, "LDA": 3.801, "PBE0": 4.673, "ωB97M-V": 5.119, "Hartree–Fock": 5.78, "MP2": 5.282, "CCSD(T)": 5.232, "ZBL": 4.639, "Kr–C": 5.334, "Molière": 6.894}, {"distance_Å": 2.0, "r²SCAN": 2.209, "LDA": 1.794, "PBE0": 2.557, "ωB97M-V": 3.047, "Hartree–Fock": 3.617, "MP2": 3.279, "CCSD(T)": 3.15, "ZBL": 2.723, "Kr–C": 2.968, "Molière": 3.71}, {"distance_Å": 2.2, "r²SCAN": 0.967, "LDA": 0.635, "PBE0": 1.296, "ωB97M-V": 1.832, "Hartree–Fock": 2.318, "MP2": 2.139, "CCSD(T)": 1.915, "ZBL": 1.649, "Kr–C": 1.671, "Molière": 2.017}, {"distance_Å": 2.4, "r²SCAN": 0.249, "LDA": 0.01, "PBE0": 0.591, "ωB97M-V": 1.168, "Hartree–Fock": 1.55, "MP2": 1.542, "CCSD(T)": 1.236, "ZBL": 1.025, "Kr–C": 0.95, "Molière": 1.105}, {"distance_Å": 2.6, "r²SCAN": -0.116, "LDA": -0.27, "PBE0": 0.25, "ωB97M-V": 0.859, "Hartree–Fock": 1.122, "MP2": 1.276, "CCSD(T)": 0.923, "ZBL": 0.652, "Kr–C": 0.544, "Molière": 0.61}, {"distance_Å": 2.8, "r²SCAN": -0.254, "LDA": -0.34, "PBE0": 0.131, "ωB97M-V": 0.412, "Hartree–Fock": 0.763, "MP2": 0.724, "CCSD(T)": 0.367, "ZBL": 0.421, "Kr–C": 0.314, "Molière": 0.339}], "closest_approach": {"about": "The turning point of a head-on collision with that energy in the centre-of-mass frame, by interpolating each method's energies.", "values": [{"energy_eV": 1, "distance_Å": {"r²SCAN": 2.193, "LDA": 2.123, "PBE0": 2.269, "ωB97M-V": 2.508, "Hartree–Fock": 2.663, "MP2": 2.706, "CCSD(T)": 2.557, "ZBL": 2.411, "Kr–C": 2.382, "Molière": 2.434}, "formulas'_errors_in_%_of_r²SCAN's_distance": {"ZBL": 9.9, "Kr–C": 8.6, "Molière": 11.0}, "of_the_methods_but_Hartree–Fock": {"spread_in_%_of_r²SCAN's_distance": 26.6, "against_ZBL": "they disagree on the sign"}}, {"energy_eV": 3, "distance_Å": {"r²SCAN": 1.912, "LDA": 1.867, "PBE0": 1.949, "ωB97M-V": 2.006, "Hartree–Fock": 2.082, "MP2": 2.039, "CCSD(T)": 2.019, "ZBL": 1.963, "Kr–C": 1.996, "Molière": 2.069}, "formulas'_errors_in_%_of_r²SCAN's_distance": {"ZBL": 2.7, "Kr–C": 4.4, "Molière": 8.3}, "of_the_methods_but_Hartree–Fock": {"spread_in_%_of_r²SCAN's_distance": 9.0, "against_ZBL": "they disagree on the sign"}}, {"energy_eV": 10, "distance_Å": {"r²SCAN": 1.524, "LDA": 1.505, "PBE0": 1.541, "ωB97M-V": 1.556, "Hartree–Fock": 1.584, "MP2": 1.558, "CCSD(T)": 1.559, "ZBL": 1.533, "Kr–C": 1.592, "Molière": 1.682}, "formulas'_errors_in_%_of_r²SCAN's_distance": {"ZBL": 0.6, "Kr–C": 4.4, "Molière": 10.4}, "of_the_methods_but_Hartree–Fock": {"spread_in_%_of_r²SCAN's_distance": 3.5, "against_ZBL": "they disagree on the sign"}}, {"energy_eV": 30, "distance_Å": {"r²SCAN": 1.217, "LDA": 1.208, "PBE0": 1.222, "ωB97M-V": 1.228, "Hartree–Fock": 1.242, "MP2": 1.23, "CCSD(T)": 1.23, "ZBL": 1.193, "Kr–C": 1.247, "Molière": 1.342}, "formulas'_errors_in_%_of_r²SCAN's_distance": {"ZBL": -2.0, "Kr–C": 2.4, "Molière": 10.3}, "of_the_methods_but_Hartree–Fock": {"spread_in_%_of_r²SCAN's_distance": 1.8, "against_ZBL": "all stop the atoms farther apart"}}, {"energy_eV": 100, "distance_Å": {"r²SCAN": 0.907, "LDA": 0.9, "PBE0": 0.908, "ωB97M-V": 0.909, "Hartree–Fock": 0.916, "MP2": 0.91, "CCSD(T)": 0.91, "ZBL": 0.87, "Kr–C": 0.911, "Molière": 0.992}, "formulas'_errors_in_%_of_r²SCAN's_distance": {"ZBL": -4.1, "Kr–C": 0.4, "Molière": 9.3}, "of_the_methods_but_Hartree–Fock": {"spread_in_%_of_r²SCAN's_distance": 1.1, "against_ZBL": "all stop the atoms farther apart"}}, {"energy_eV": 300, "distance_Å": {"r²SCAN": 0.628, "LDA": 0.625, "PBE0": 0.628, "ωB97M-V": 0.628, "Hartree–Fock": 0.631, "MP2": 0.628, "CCSD(T)": 0.628, "ZBL": 0.623, "Kr–C": 0.652, "Molière": 0.702}, "formulas'_errors_in_%_of_r²SCAN's_distance": {"ZBL": -0.7, "Kr–C": 3.9, "Molière": 11.8}, "of_the_methods_but_Hartree–Fock": {"spread_in_%_of_r²SCAN's_distance": 0.5, "against_ZBL": "all stop the atoms farther apart"}}, {"energy_eV": 1000, "distance_Å": {"r²SCAN": 0.4187, "LDA": 0.4177, "PBE0": 0.4187, "ωB97M-V": 0.4189, "Hartree–Fock": 0.4198, "MP2": 0.4187, "CCSD(T)": 0.4189, "ZBL": 0.4068, "Kr–C": 0.4238, "Molière": 0.4362}, "formulas'_errors_in_%_of_r²SCAN's_distance": {"ZBL": -2.8, "Kr–C": 1.2, "Molière": 4.2}, "of_the_methods_but_Hartree–Fock": {"spread_in_%_of_r²SCAN's_distance": 0.3, "against_ZBL": "all stop the atoms farther apart"}}, {"energy_eV": 3000, "distance_Å": {"r²SCAN": 0.2595, "LDA": 0.2591, "PBE0": 0.2595, "ωB97M-V": 0.2596, "Hartree–Fock": 0.2598, "MP2": 0.2596, "CCSD(T)": 0.2596, "ZBL": 0.2569, "Kr–C": 0.264, "Molière": 0.2614}, "formulas'_errors_in_%_of_r²SCAN's_distance": {"ZBL": -1.0, "Kr–C": 1.7, "Molière": 0.7}, "of_the_methods_but_Hartree–Fock": {"spread_in_%_of_r²SCAN's_distance": 0.2, "against_ZBL": "all stop the atoms farther apart"}}]}, "momentum_transfer_cross_section": {"about": "The classical scattering integral of 1 − cos θ over the impact area, at that energy in the centre-of-mass frame, by our own quadrature. A calculated curve counts only where it's positive, so the pair's attraction is left out. The nuclear stopping is the energy that the moving atom loses to one at rest, integrated over the impact area, and so is that area times half its loss in a head-on collision. It's for the elements' mean masses, and leaves out electronic stopping.", "values": [{"energy_eV": 100, "area_Å²": {"r²SCAN": 3.16, "LDA": 3.12, "PBE0": 3.17, "ωB97M-V": 3.18, "CCSD(T)": 3.19, "ZBL": 2.91, "Kr–C": 3.2, "Molière": 3.78}, "formulas'_errors_in_%_of_r²SCAN's_area": {"ZBL": -7.9, "Kr–C": 1.0, "Molière": 19.3}, "nuclear_stopping": {"Mg on Sc": {"energy_in_the_laboratory_eV": 154, "eV_Å²": {"r²SCAN": 222.0, "ZBL": 205.0}}, "Sc on Mg": {"energy_in_the_laboratory_eV": 285, "eV_Å²": {"r²SCAN": 411.0, "ZBL": 378.0}}}}, {"energy_eV": 300, "area_Å²": {"r²SCAN": 1.63, "LDA": 1.61, "PBE0": 1.63, "ωB97M-V": 1.63, "CCSD(T)": 1.63, "ZBL": 1.56, "Kr–C": 1.7, "Molière": 2.01}, "formulas'_errors_in_%_of_r²SCAN's_area": {"ZBL": -4.5, "Kr–C": 4.7, "Molière": 23.5}, "nuclear_stopping": {"Mg on Sc": {"energy_in_the_laboratory_eV": 462, "eV_Å²": {"r²SCAN": 343.0, "ZBL": 328.0}}, "Sc on Mg": {"energy_in_the_laboratory_eV": 855, "eV_Å²": {"r²SCAN": 634.0, "ZBL": 606.0}}}}, {"energy_eV": 1000, "area_Å²": {"r²SCAN": 0.724, "LDA": 0.72, "PBE0": 0.724, "ωB97M-V": 0.725, "CCSD(T)": 0.725, "ZBL": 0.7, "Kr–C": 0.764, "Molière": 0.848}, "formulas'_errors_in_%_of_r²SCAN's_area": {"ZBL": -3.3, "Kr–C": 5.5, "Molière": 17.1}, "nuclear_stopping": {"Mg on Sc": {"energy_in_the_laboratory_eV": 1541, "eV_Å²": {"r²SCAN": 508.0, "ZBL": 491.0}}, "Sc on Mg": {"energy_in_the_laboratory_eV": 2850, "eV_Å²": {"r²SCAN": 940.0, "ZBL": 909.0}}}}, {"energy_eV": 3000, "area_Å²": {"r²SCAN": 0.313, "LDA": 0.312, "PBE0": 0.313, "ωB97M-V": 0.313, "CCSD(T)": 0.313, "ZBL": 0.3, "Kr–C": 0.321, "Molière": 0.328}, "formulas'_errors_in_%_of_r²SCAN's_area": {"ZBL": -4.3, "Kr–C": 2.7, "Molière": 4.8}, "nuclear_stopping": {"Mg on Sc": {"energy_in_the_laboratory_eV": 4622, "eV_Å²": {"r²SCAN": 659.0, "ZBL": 631.0}}, "Sc on Mg": {"energy_in_the_laboratory_eV": 8549, "eV_Å²": {"r²SCAN": 1220.0, "ZBL": 1170.0}}}}]}, "electronic_states": {"about": "In r²SCAN. The screening is the energy as a share of the bare nuclei's repulsion. The spin is the excess of electrons with one spin over those with the other, or 2S. Where S² is well over S(S + 1), the determinant mixes several spin states, and its spin needn't be the true ground state's. Other methods' spins are given where their lowest configuration's differs. A dipole is positive if the second atom's end is. The next configuration's energy is over the lowest's, and is given only where one that was run lies within 1 eV. It has to differ in its numbers of σ, π, δ or φ electrons, or of doubly filled orbitals.", "values": [{"distance_Å": 0.15, "screening": 0.373, "electrons": "16 σ, 13 π, 4 δ", "spin": 3, "S²": 3.75, "highest_filled_level_eV": -3.88, "dipole_D": -1.69, "next_configuration_eV": 0.69, "starts_tried": 12}, {"distance_Å": 0.2, "screening": 0.286, "electrons": "17 σ, 12 π, 4 δ", "spin": 1, "S²": 0.75, "highest_filled_level_eV": -2.71, "dipole_D": -3.43, "next_configuration_eV": 0.51, "starts_tried": 6}, {"distance_Å": 0.25, "screening": 0.224, "electrons": "17 σ, 12 π, 4 δ", "spin": 1, "S²": 0.75, "highest_filled_level_eV": -2.45, "dipole_D": -3.91, "next_configuration_eV": 0.26, "starts_tried": 6}, {"distance_Å": 0.3, "screening": 0.182, "electrons": "16 σ, 13 π, 4 δ", "spin": 1, "S²": 0.75, "highest_filled_level_eV": -2.07, "dipole_D": 3.48, "next_configuration_eV": 0.06, "starts_tried": 6}, {"distance_Å": 0.35, "screening": 0.152, "electrons": "16 σ, 13 π, 4 δ", "spin": 1, "S²": 0.75, "highest_filled_level_eV": -2.07, "dipole_D": 3.82, "next_configuration_eV": 0.36, "starts_tried": 7}, {"distance_Å": 0.4, "screening": 0.125, "electrons": "17 σ, 12 π, 4 δ", "spin": 1, "S²": 0.76, "highest_filled_level_eV": -5.2, "dipole_D": 0.63, "starts_tried": 8}, {"distance_Å": 0.45, "screening": 0.101, "electrons": "17 σ, 12 π, 4 δ", "spin": 1, "S²": 0.75, "highest_filled_level_eV": -4.23, "dipole_D": -0.47, "next_configuration_eV": 0.64, "starts_tried": 14}, {"distance_Å": 0.5, "screening": 0.0822, "electrons": "18 σ, 12 π, 3 δ", "spin": 1, "S²": 0.75, "highest_filled_level_eV": -5.11, "dipole_D": 2.62, "next_configuration_eV": 0.09, "starts_tried": 14}, {"distance_Å": 0.6, "screening": 0.0568, "electrons": "18 σ, 12 π, 3 δ", "spin": 1, "S²": 0.75, "highest_filled_level_eV": -4.71, "dipole_D": 3.15, "starts_tried": 15}, {"distance_Å": 0.7, "screening": 0.0418, "electrons": "18 σ, 12 π, 3 δ", "spin": 1, "S²": 0.75, "highest_filled_level_eV": -4.3, "dipole_D": 3.27, "next_configuration_eV": 0.87, "starts_tried": 15}, {"distance_Å": 0.8, "screening": 0.0323, "electrons": "18 σ, 12 π, 3 δ", "spin": 1, "S²": 0.76, "highest_filled_level_eV": -3.36, "dipole_D": 2.95, "spin_in_other_methods": {"Hartree–Fock": 5}, "next_configuration_eV": 0.61, "starts_tried": 18}, {"distance_Å": 0.9, "screening": 0.0255, "electrons": "18 σ, 13 π, 2 δ", "spin": 3, "S²": 3.84, "highest_filled_level_eV": -3.38, "dipole_D": 2.1, "spin_in_other_methods": {"LDA": 1, "ωB97M-V": 1, "MP2": 1, "CCSD(T)": 1}, "next_configuration_eV": 0.04, "starts_tried": 22}, {"distance_Å": 1.0, "screening": 0.0196, "electrons": "18 σ, 13 π, 2 δ", "spin": 3, "S²": 3.87, "highest_filled_level_eV": -2.61, "dipole_D": 3.06, "next_configuration_eV": 0.51, "starts_tried": 19}, {"distance_Å": 1.1, "screening": 0.0145, "electrons": "18 σ, 14 π, 1 δ", "spin": 3, "S²": 3.83, "highest_filled_level_eV": -2.82, "dipole_D": 2.95, "next_configuration_eV": 0.35, "starts_tried": 23}, {"distance_Å": 1.2, "screening": 0.0106, "electrons": "18 σ, 14 π, 1 δ", "spin": 3, "S²": 3.84, "highest_filled_level_eV": -2.78, "dipole_D": 3.11, "next_configuration_eV": 0.81, "starts_tried": 16}, {"distance_Å": 1.3, "screening": 0.00781, "electrons": "18 σ, 14 π, 1 δ", "spin": 3, "S²": 3.86, "highest_filled_level_eV": -2.61, "dipole_D": 3.34, "next_configuration_eV": 0.55, "starts_tried": 22}, {"distance_Å": 1.4, "screening": 0.00584, "electrons": "18 σ, 14 π, 1 δ", "spin": 3, "S²": 3.88, "highest_filled_level_eV": -2.52, "dipole_D": 3.55, "spin_in_other_methods": {"Hartree–Fock": 1}, "next_configuration_eV": 0.29, "starts_tried": 26}, {"distance_Å": 1.5, "screening": 0.00447, "electrons": "18 σ, 14 π, 1 δ", "spin": 3, "S²": 3.87, "highest_filled_level_eV": -2.61, "dipole_D": 3.12, "spin_in_other_methods": {"LDA": 1, "Hartree–Fock": 1}, "next_configuration_eV": 0.16, "starts_tried": 25}, {"distance_Å": 1.6, "screening": 0.00348, "electrons": "18 σ, 14 π, 1 δ", "spin": 3, "S²": 3.8, "highest_filled_level_eV": -2.89, "dipole_D": 2.05, "spin_in_other_methods": {"LDA": 1, "Hartree–Fock": 1}, "next_configuration_eV": 0.11, "starts_tried": 23}, {"distance_Å": 1.8, "screening": 0.00213, "electrons": "19 σ, 14 π", "spin": 1, "S²": 1.84, "highest_filled_level_eV": -3.37, "dipole_D": 1.42, "spin_in_other_methods": {"LDA": 3, "PBE0": 3, "ωB97M-V": 3, "MP2": 3, "CCSD(T)": 3}, "next_configuration_eV": 0.25, "starts_tried": 19}, {"distance_Å": 2.0, "screening": 0.00122, "electrons": "19 σ, 14 π", "spin": 1, "S²": 1.85, "highest_filled_level_eV": -3.43, "dipole_D": 0.8, "spin_in_other_methods": {"LDA": 3, "PBE0": 3, "ωB97M-V": 3, "MP2": 3, "CCSD(T)": 3}, "next_configuration_eV": 0.53, "starts_tried": 17}, {"distance_Å": 2.2, "screening": 0.000586, "electrons": "19 σ, 14 π", "spin": 3, "S²": 3.76, "highest_filled_level_eV": -3.4, "dipole_D": 0.74, "spin_in_other_methods": {"Hartree–Fock": 1}, "next_configuration_eV": 0.52, "starts_tried": 21}, {"distance_Å": 2.4, "screening": 0.000165, "electrons": "19 σ, 14 π", "spin": 3, "S²": 3.76, "highest_filled_level_eV": -3.47, "dipole_D": 0.94, "spin_in_other_methods": {"Hartree–Fock": 1}, "next_configuration_eV": 0.35, "starts_tried": 20}, {"distance_Å": 2.6, "screening": -8.28e-05, "electrons": "19 σ, 14 π", "spin": 3, "S²": 3.76, "highest_filled_level_eV": -3.38, "dipole_D": 1.13, "spin_in_other_methods": {"Hartree–Fock": 1}, "next_configuration_eV": 0.21, "starts_tried": 21}, {"distance_Å": 2.8, "screening": -0.000196, "electrons": "19 σ, 14 π", "spin": 3, "S²": 3.76, "highest_filled_level_eV": -3.17, "dipole_D": 1.28, "spin_in_other_methods": {"ωB97M-V": 1, "Hartree–Fock": 1, "MP2": 1, "CCSD(T)": 1}, "next_configuration_eV": 0.12, "starts_tried": 20}]}, "convergence_with_the_basis": [{"distance_Å": 0.25, "r²SCAN_eV": {"double_zeta": 3279.6, "triple_zeta": 3248.5, "quadruple_zeta": 3247.4}, "triple_over_quadruple_in_%": 0.0}, {"distance_Å": 0.6, "r²SCAN_eV": {"double_zeta": 349.1, "triple_zeta": 343.8, "quadruple_zeta": 343.5}, "triple_over_quadruple_in_%": 0.1}, {"distance_Å": 1.2, "r²SCAN_eV": {"double_zeta": 32.53, "triple_zeta": 32.12, "quadruple_zeta": 32.08}, "triple_over_quadruple_in_%": 0.1}, {"distance_Å": 2.0, "r²SCAN_eV": {"double_zeta": 2.22, "triple_zeta": 2.209, "quadruple_zeta": 2.208}, "triple_over_quadruple_in_%": 0.1}], "against_VASP": {"about": "How close VASP's PAW files can come. These are other runs than those above: r²SCAN without spin and with Fermi smearing of 0.3 eV, for the pair and its atoms, so that both codes treat spin and occupations alike. The values are free energies. VASP had its PBE-made files, a cubic box of 11 Å and the stated cutoff. Its error is against PySCF with all electrons, and includes those of its frozen cores, its overlapping spheres, its cutoff and its box, and that of PySCF's basis. The box's reached 3.5% in tests with Cs, at 3 eV. VASP's error is given as a percentage only where the all-electron repulsion is over 3 eV. A null is a run that didn't converge or finish, as VASP's may not where its spheres overlap far.", "values": [{"distance_Å": 0.7, "all_electrons_eV": 216.6, "VASP_eV": {"Mg and Sc at 400 eV": 29.11, "Mg_pv and Sc_sv at 500 eV": 385.2, "Mg_sv_GW and Sc_sv_GW at 900 eV": 271.5}, "error_in_%": {"Mg and Sc at 400 eV": -86.6, "Mg_pv and Sc_sv at 500 eV": 77.8, "Mg_sv_GW and Sc_sv_GW at 900 eV": 25.3}}, {"distance_Å": 0.8, "all_electrons_eV": 146.6, "VASP_eV": {"Mg and Sc at 400 eV": 22.2, "Mg_pv and Sc_sv at 500 eV": 237.1, "Mg_sv_GW and Sc_sv_GW at 900 eV": 170.2}, "error_in_%": {"Mg and Sc at 400 eV": -84.9, "Mg_pv and Sc_sv at 500 eV": 61.7, "Mg_sv_GW and Sc_sv_GW at 900 eV": 16.1}}, {"distance_Å": 0.9, "all_electrons_eV": 102.6, "VASP_eV": {"Mg and Sc at 400 eV": 17.96, "Mg_pv and Sc_sv at 500 eV": 142.3, "Mg_sv_GW and Sc_sv_GW at 900 eV": 110.0}, "error_in_%": {"Mg and Sc at 400 eV": -82.5, "Mg_pv and Sc_sv at 500 eV": 38.6, "Mg_sv_GW and Sc_sv_GW at 900 eV": 7.2}}, {"distance_Å": 1.0, "all_electrons_eV": 71.28, "VASP_eV": {"Mg and Sc at 400 eV": 15.23, "Mg_pv and Sc_sv at 500 eV": 85.63, "Mg_sv_GW and Sc_sv_GW at 900 eV": 73.22}, "error_in_%": {"Mg and Sc at 400 eV": -78.6, "Mg_pv and Sc_sv at 500 eV": 20.1, "Mg_sv_GW and Sc_sv_GW at 900 eV": 2.7}}, {"distance_Å": 1.1, "all_electrons_eV": 48.52, "VASP_eV": {"Mg and Sc at 400 eV": 13.32, "Mg_pv and Sc_sv at 500 eV": 52.52, "Mg_sv_GW and Sc_sv_GW at 900 eV": 49.16}, "error_in_%": {"Mg and Sc at 400 eV": -72.5, "Mg_pv and Sc_sv at 500 eV": 8.2, "Mg_sv_GW and Sc_sv_GW at 900 eV": 1.3}}, {"distance_Å": 1.2, "all_electrons_eV": 32.71, "VASP_eV": {"Mg and Sc at 400 eV": 11.78, "Mg_pv and Sc_sv at 500 eV": 33.51, "Mg_sv_GW and Sc_sv_GW at 900 eV": 32.99}, "error_in_%": {"Mg and Sc at 400 eV": -64.0, "Mg_pv and Sc_sv at 500 eV": 2.5, "Mg_sv_GW and Sc_sv_GW at 900 eV": 0.9}}, {"distance_Å": 1.3, "all_electrons_eV": 22.18, "VASP_eV": {"Mg and Sc at 400 eV": 10.27, "Mg_pv and Sc_sv at 500 eV": 22.51, "Mg_sv_GW and Sc_sv_GW at 900 eV": 22.3}, "error_in_%": {"Mg and Sc at 400 eV": -53.7, "Mg_pv and Sc_sv at 500 eV": 1.5, "Mg_sv_GW and Sc_sv_GW at 900 eV": 0.6}}, {"distance_Å": 1.4, "all_electrons_eV": 15.31, "VASP_eV": {"Mg and Sc at 400 eV": 8.748, "Mg_pv and Sc_sv at 500 eV": 15.71, "Mg_sv_GW and Sc_sv_GW at 900 eV": 15.37}, "error_in_%": {"Mg and Sc at 400 eV": -42.9, "Mg_pv and Sc_sv at 500 eV": 2.6, "Mg_sv_GW and Sc_sv_GW at 900 eV": 0.4}}, {"distance_Å": 1.5, "all_electrons_eV": 10.82, "VASP_eV": {"Mg and Sc at 400 eV": 7.287, "Mg_pv and Sc_sv at 500 eV": 11.21, "Mg_sv_GW and Sc_sv_GW at 900 eV": 10.86}, "error_in_%": {"Mg and Sc at 400 eV": -32.7, "Mg_pv and Sc_sv at 500 eV": 3.5, "Mg_sv_GW and Sc_sv_GW at 900 eV": 0.3}}, {"distance_Å": 1.6, "all_electrons_eV": 7.845, "VASP_eV": {"Mg and Sc at 400 eV": 5.961, "Mg_pv and Sc_sv at 500 eV": 8.118, "Mg_sv_GW and Sc_sv_GW at 900 eV": 7.871}, "error_in_%": {"Mg and Sc at 400 eV": -24.0, "Mg_pv and Sc_sv at 500 eV": 3.5, "Mg_sv_GW and Sc_sv_GW at 900 eV": 0.3}}, {"distance_Å": 1.8, "all_electrons_eV": 4.328, "VASP_eV": {"Mg and Sc at 400 eV": 3.787, "Mg_pv and Sc_sv at 500 eV": 4.447, "Mg_sv_GW and Sc_sv_GW at 900 eV": 4.349}, "error_in_%": {"Mg and Sc at 400 eV": -12.5, "Mg_pv and Sc_sv at 500 eV": 2.7, "Mg_sv_GW and Sc_sv_GW at 900 eV": 0.5}}, {"distance_Å": 2.0, "all_electrons_eV": 2.383, "VASP_eV": {"Mg and Sc at 400 eV": 2.201, "Mg_pv and Sc_sv at 500 eV": 2.446, "Mg_sv_GW and Sc_sv_GW at 900 eV": 2.406}}]}, "notes_on_the_results": {"doubts": ["At 1, 1.1, 2.4, 2.6, 2.8 Å a coupled-cluster amplitude is over 0.25, so one determinant describes the pair poorly, and MP2 and CCSD(T) are less sure there."]}, "run_times": ["a free atom's levels in PySCF, in r²SCAN and then Hartree–Fock, to choose its frozen core, 2 runs (1 atoms): 2 to 15 s each on 16 vCPUs (AMD EPYC).", "all-electron runs of a free atom in PySCF: a search of its configurations in r²SCAN, and then LDA, PBE0, ωB97M-V, Hartree–Fock, MP2 and CCSD(T), 2 runs (1 atoms): 51 to 141 s each on 16 vCPUs (AMD EPYC).", "all-electron runs of the pair at each distance in PySCF: a search of its configurations in r²SCAN, and then LDA, PBE0, ωB97M-V, Hartree–Fock, MP2 and CCSD(T) (2 atoms): 8,549 s on 16 vCPUs (AMD EPYC).", "a search of the pair's configurations, in all-electron Hartree–Fock in PySCF (2 atoms): 819 s on 16 vCPUs (Intel Xeon).", "all-electron runs of a free atom in PySCF, from each high-spin filling of its s and d orbitals: r²SCAN, LDA, PBE0, ωB97M-V, Hartree–Fock, MP2 and CCSD(T) (1 atoms): 102 s on 16 vCPUs (AMD EPYC).", "all-electron r²SCAN single points without spin in PySCF, of the pair and its atoms (2 atoms): 72 s on 16 vCPUs (AMD EPYC)."]}